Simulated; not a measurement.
{"series": "The ions of MoFₙ(NH2), in the gas", "what_changes": "the number of F ligands, n", "about": "These values are gathered from the members' own records, and the series may have further members that aren't given here. A pair of members is compared in the methods that have both. The methods disagree on it if two put it in opposite orders, each by more than any stated margin, and it's otherwise too close to tell if one is within that margin. Signs are counted likewise. A percentage is null where the mean size is within the margin. Agreement between methods doesn't show that they're right.", "quantities": [{"quantity": "the vertical ionisation energy, in eV", "methods_and_checks": ["Single points in PySCF, in a triple-zeta basis with diffuse functions (quadruple zeta for CCSD(T)), on ωB97X-D3(BJ) structures, with a shared spin–orbit shift and, unless the value is vertical, zero-point energy. A member may never have been made. The check that follows covers only the members that are marked as within it. On 24 measured vertical ionisation energies of transition metals' compounds (d⁰ and d¹⁰ halides and oxides, metallocenes and two carbonyls), ωB97M-V is off by a mean of 0.22 eV (2.3%), which passes the limit of 5% that was set beforehand, as do its trends."], "members": [{"member": "Mo(NH2)", "note": "Mo(NH2) keeps 1 imaginary mode, of up to 197i cm⁻¹, which pushing the atoms that way didn't remove.", "ωB97M-V": 6.81, "PBE0-D3(BJ)": 6.83, "r²SCAN-D4": 6.83, "B2GP-PLYP-D3(BJ)": 6.87, "CCSD(T)": 6.78}, {"member": "MoF(NH2)", "ωB97M-V": 7.96, "PBE0-D3(BJ)": 8.07, "r²SCAN-D4": 8.15, "B2GP-PLYP-D3(BJ)": 8.04, "CCSD(T)": 8.11}, {"member": "MoF2(NH2)", "ωB97M-V": 8.89, "PBE0-D3(BJ)": 8.89, "r²SCAN-D4": 8.63, "B2GP-PLYP-D3(BJ)": 8.79, "CCSD(T)": 8.85}, {"member": "MoF3(NH2)", "note": "In the reference determinant of B2GP-PLYP-D3(BJ), MoF3(NH2)⁺ at the neutral's structure is a mixture of spins (⟨S²⟩ is 1.11, against 0.75 for a pure doublet), which makes B2GP-PLYP-D3(BJ) less sure.", "ωB97M-V": 8.82, "PBE0-D3(BJ)": 8.73, "r²SCAN-D4": 8.36, "B2GP-PLYP-D3(BJ)": 8.91, "CCSD(T)": 8.64}, {"member": "MoF4(NH2)", "note": "CCSD(T) is unsure, since its triples move it by 0.69 eV for this value.", "ωB97M-V": 9.93, "PBE0-D3(BJ)": 9.78, "r²SCAN-D4": 9.31, "B2GP-PLYP-D3(BJ)": 9.55, "CCSD(T)": 9.72}, {"member": "MoF5(NH2)", "ωB97M-V": 11.68, "PBE0-D3(BJ)": 11.56, "r²SCAN-D4": 11.35, "B2GP-PLYP-D3(BJ)": 11.66, "CCSD(T)": 11.78}], "agreement": {"margin": 0.05, "all methods": {"on_each_member's_sign": {"agree": 6, "disagree": 0}, "on_each_pair's_order": {"agree": 14, "disagree": 1}}, "PBE0-D3(BJ) against ωB97M-V": {"on_each_member's_sign": {"agree": 6, "disagree": 0}, "on_each_pair's_order": {"agree": 15, "disagree": 0}, "mean_difference": -0.0383, "mean_absolute_difference_as_percent_of_the_mean_size": 0.9, "mean_absolute_difference_in_changes_between_members_as_percent_of_their_mean_size": 6.0}, "r²SCAN-D4 against ωB97M-V": {"on_each_member's_sign": {"agree": 6, "disagree": 0}, "on_each_pair's_order": {"agree": 15, "disagree": 0}, "mean_difference": -0.243, "mean_absolute_difference_as_percent_of_the_mean_size": 3.5, "mean_absolute_difference_in_changes_between_members_as_percent_of_their_mean_size": 18.3}, "B2GP-PLYP-D3(BJ) against ωB97M-V": {"on_each_member's_sign": {"agree": 6, "disagree": 0}, "on_each_pair's_order": {"agree": 14, "disagree": 1}, "mean_difference": -0.045, "mean_absolute_difference_as_percent_of_the_mean_size": 1.3, "mean_absolute_difference_in_changes_between_members_as_percent_of_their_mean_size": 9.8}, "CCSD(T) against ωB97M-V": {"on_each_member's_sign": {"agree": 6, "disagree": 0}, "on_each_pair's_order": {"agree": 15, "disagree": 0}, "mean_difference": -0.035, "mean_absolute_difference_as_percent_of_the_mean_size": 1.3, "mean_absolute_difference_in_changes_between_members_as_percent_of_their_mean_size": 8.7}}}, {"quantity": "the adiabatic ionisation energy, in eV", "methods_and_checks": ["Single points in PySCF, in a triple-zeta basis with diffuse functions (quadruple zeta for CCSD(T)), on ωB97X-D3(BJ) structures, with a shared spin–orbit shift and, unless the value is vertical, zero-point energy. A member may never have been made. Each ion has the lowest form that any start reached. Other isomers weren't searched for, and may lie lower. The check that follows covers only the members that are marked as within it. On 23 measured adiabatic ionisation energies of transition metals' compounds (small oxides, carbonyls, Cp compounds and three monofluorides), ωB97M-V is off by a mean of 0.22 eV (2.9%), which passes the limit of 5% that was set beforehand, as do its trends."], "members": [{"member": "Mo(NH2)", "note": "Mo(NH2) keeps 1 imaginary mode, of up to 197i cm⁻¹, which pushing the atoms that way didn't remove.", "ωB97M-V": 6.75, "PBE0-D3(BJ)": 6.77, "r²SCAN-D4": 6.78, "B2GP-PLYP-D3(BJ)": 6.73, "CCSD(T)": 6.71}, {"member": "MoF(NH2)", "ωB97M-V": 7.69, "PBE0-D3(BJ)": 7.71, "r²SCAN-D4": 7.63, "B2GP-PLYP-D3(BJ)": 7.7, "CCSD(T)": 7.75}, {"member": "MoF2(NH2)", "ωB97M-V": 8.42, "PBE0-D3(BJ)": 8.38, "r²SCAN-D4": 8.21, "B2GP-PLYP-D3(BJ)": 8.4, "CCSD(T)": 8.41}, {"member": "MoF3(NH2)", "ωB97M-V": 8.23, "PBE0-D3(BJ)": 8.11, "r²SCAN-D4": 7.89, "B2GP-PLYP-D3(BJ)": 8.09, "CCSD(T)": 8.13}, {"member": "MoF4(NH2)", "ωB97M-V": 9.58, "PBE0-D3(BJ)": 9.43, "r²SCAN-D4": 9.1, "B2GP-PLYP-D3(BJ)": 9.33, "CCSD(T)": 9.45}, {"member": "MoF5(NH2)", "ωB97M-V": 10.31, "PBE0-D3(BJ)": 10.23, "r²SCAN-D4": 10.12, "B2GP-PLYP-D3(BJ)": 10.33, "CCSD(T)": 10.4}], "agreement": {"margin": 0.05, "all methods": {"on_each_member's_sign": {"agree": 6, "disagree": 0}, "on_each_pair's_order": {"agree": 15, "disagree": 0}}, "PBE0-D3(BJ) against ωB97M-V": {"on_each_member's_sign": {"agree": 6, "disagree": 0}, "on_each_pair's_order": {"agree": 15, "disagree": 0}, "mean_difference": -0.0583, "mean_absolute_difference_as_percent_of_the_mean_size": 0.8, "mean_absolute_difference_in_changes_between_members_as_percent_of_their_mean_size": 5.5}, "r²SCAN-D4 against ωB97M-V": {"on_each_member's_sign": {"agree": 6, "disagree": 0}, "on_each_pair's_order": {"agree": 15, "disagree": 0}, "mean_difference": -0.208, "mean_absolute_difference_as_percent_of_the_mean_size": 2.6, "mean_absolute_difference_in_changes_between_members_as_percent_of_their_mean_size": 14.4}, "B2GP-PLYP-D3(BJ) against ωB97M-V": {"on_each_member's_sign": {"agree": 6, "disagree": 0}, "on_each_pair's_order": {"agree": 15, "disagree": 0}, "mean_difference": -0.0667, "mean_absolute_difference_as_percent_of_the_mean_size": 0.9, "mean_absolute_difference_in_changes_between_members_as_percent_of_their_mean_size": 7.6}, "CCSD(T) against ωB97M-V": {"on_each_member's_sign": {"agree": 6, "disagree": 0}, "on_each_pair's_order": {"agree": 15, "disagree": 0}, "mean_difference": -0.0217, "mean_absolute_difference_as_percent_of_the_mean_size": 0.8, "mean_absolute_difference_in_changes_between_members_as_percent_of_their_mean_size": 6.8}}}, {"quantity": "the adiabatic electron affinity, in eV", "methods_and_checks": ["Single points in PySCF, in a triple-zeta basis with diffuse functions (quadruple zeta for CCSD(T)), on ωB97X-D3(BJ) structures, with a shared spin–orbit shift and, unless the value is vertical, zero-point energy. A member may never have been made. Each ion has the lowest form that any start reached. Other isomers weren't searched for, and may lie lower. The check that follows covers only the members that are marked as within it. On 36 measured adiabatic electron affinities of transition metals' compounds (mostly oxides and carbonyls, with only two halides), ωB97M-V is off by a mean of 0.20 eV (9.8%), which passes the limit of 12% that was set beforehand, as do its trends."], "members": [{"member": "Mo(NH2)", "note": "Mo(NH2) keeps 1 imaginary mode, of up to 197i cm⁻¹, which pushing the atoms that way didn't remove.", "ωB97M-V": 0.61, "PBE0-D3(BJ)": 0.4, "r²SCAN-D4": 0.4, "B2GP-PLYP-D3(BJ)": 0.51, "CCSD(T)": 0.69}, {"member": "MoF(NH2)", "note": "The methods disagree on the spin of MoF(NH2)⁻: the sextet is lower in PBE0-D3(BJ) and r²SCAN-D4, by up to 0.07 eV. The relaxed MoF(NH2)⁻ is taken as the quartet in every method. In the reference determinant of B2GP-PLYP-D3(BJ), MoF(NH2)⁻ is a mixture of spins (⟨S²⟩ is 4.06, against 3.75 for a pure quartet), which makes B2GP-PLYP-D3(BJ) less sure.", "ωB97M-V": 0.83, "PBE0-D3(BJ)": 0.54, "r²SCAN-D4": 0.46, "B2GP-PLYP-D3(BJ)": 0.71, "CCSD(T)": 0.83}, {"member": "MoF2(NH2)", "note": "The quintet of MoF2(NH2)⁻ lies too close to its triplet to be sure of its spin. In the reference determinant of B2GP-PLYP-D3(BJ), MoF2(NH2)⁻ is a mixture of spins (⟨S²⟩ is 2.24, against 2.00 for a pure triplet), which makes B2GP-PLYP-D3(BJ) less sure.", "ωB97M-V": 0.76, "PBE0-D3(BJ)": 0.62, "r²SCAN-D4": 0.65, "B2GP-PLYP-D3(BJ)": 0.75, "CCSD(T)": 0.83}, {"member": "MoF3(NH2)", "ωB97M-V": 1.6, "PBE0-D3(BJ)": 1.48, "r²SCAN-D4": 1.41, "B2GP-PLYP-D3(BJ)": 1.55, "CCSD(T)": 1.67}, {"member": "MoF4(NH2)", "ωB97M-V": 2.59, "PBE0-D3(BJ)": 2.4, "r²SCAN-D4": 2.16, "B2GP-PLYP-D3(BJ)": 2.45, "CCSD(T)": 2.56}, {"member": "MoF5(NH2)", "ωB97M-V": 3.73, "PBE0-D3(BJ)": 3.5, "r²SCAN-D4": 3.15, "B2GP-PLYP-D3(BJ)": 3.45, "CCSD(T)": 3.6}], "agreement": {"margin": 0.05, "all methods": {"on_each_member's_sign": {"agree": 6, "disagree": 0}, "on_each_pair's_order": {"agree": 14, "disagree": 1}}, "PBE0-D3(BJ) against ωB97M-V": {"on_each_member's_sign": {"agree": 6, "disagree": 0}, "on_each_pair's_order": {"agree": 14, "disagree": 1}, "mean_difference": -0.197, "mean_absolute_difference_as_percent_of_the_mean_size": 11.7, "mean_absolute_difference_in_changes_between_members_as_percent_of_their_mean_size": 5.2}, "r²SCAN-D4 against ωB97M-V": {"on_each_member's_sign": {"agree": 6, "disagree": 0}, "on_each_pair's_order": {"agree": 14, "disagree": 1}, "mean_difference": -0.315, "mean_absolute_difference_as_percent_of_the_mean_size": 18.7, "mean_absolute_difference_in_changes_between_members_as_percent_of_their_mean_size": 14.8}, "B2GP-PLYP-D3(BJ) against ωB97M-V": {"on_each_member's_sign": {"agree": 6, "disagree": 0}, "on_each_pair's_order": {"agree": 14, "disagree": 0, "too_close_to_tell": 1}, "mean_difference": -0.117, "mean_absolute_difference_as_percent_of_the_mean_size": 6.9, "mean_absolute_difference_in_changes_between_members_as_percent_of_their_mean_size": 7.5}, "CCSD(T) against ωB97M-V": {"on_each_member's_sign": {"agree": 6, "disagree": 0}, "on_each_pair's_order": {"agree": 14, "disagree": 0, "too_close_to_tell": 1}, "mean_difference": 0.01, "mean_absolute_difference_as_percent_of_the_mean_size": 3.8, "mean_absolute_difference_in_changes_between_members_as_percent_of_their_mean_size": 6.5}}}, {"quantity": "the peak of the total cross section for ionisation by electrons, in Å²", "methods_and_checks": ["The binary-encounter-Bethe (BEB) model, on PySCF's Hartree–Fock orbitals with its threshold moved to DFT's ionisation energy, or on G₀W₀'s levels from ωB97X-D3(BJ). Both have core potentials beyond Ne. On 1 measured peak cross section of a transition metal's compound, BEB on Hartree–Fock's levels is off by 0.30 Å² (2.0%), but that is too few to judge."], "members": [{"member": "Mo(NH2)", "note": "Mo(NH2) keeps 1 imaginary mode, of up to 197i cm⁻¹, which pushing the atoms that way didn't remove.", "BEB on Hartree–Fock's levels": 8.99, "BEB on G₀W₀'s levels": 10.4}, {"member": "MoF(NH2)", "BEB on Hartree–Fock's levels": 8.34, "BEB on G₀W₀'s levels": 9.97}, {"member": "MoF2(NH2)", "BEB on Hartree–Fock's levels": 8.55, "BEB on G₀W₀'s levels": 10.3}, {"member": "MoF3(NH2)", "BEB on Hartree–Fock's levels": 8.93, "BEB on G₀W₀'s levels": 11.0}, {"member": "MoF4(NH2)", "BEB on Hartree–Fock's levels": 9.37, "BEB on G₀W₀'s levels": 11.7}, {"member": "MoF5(NH2)", "BEB on Hartree–Fock's levels": 10.0, "BEB on G₀W₀'s levels": 12.6}], "agreement": {"BEB on G₀W₀'s levels against BEB on Hartree–Fock's levels": {"on_each_member's_sign": {"agree": 6, "disagree": 0}, "on_each_pair's_order": {"agree": 14, "disagree": 1}, "mean_difference": 1.97, "mean_absolute_difference_as_percent_of_the_mean_size": 21.8, "mean_absolute_difference_in_changes_between_members_as_percent_of_their_mean_size": 77.4}}}, {"quantity": "the mean static electronic polarisability, in Å³", "methods_and_checks": ["ωB97M-V without its VV10 term, in PySCF, with all electrons in x2c-TZVPPall and diffuse functions. The polarisability is the electronic part alone, from the dipole in small static fields. The check that follows covers only the members that are marked as within it. On 16 measured polarisabilities (of hydrides, halides, three metallocenes and OsO4), ωB97M-V is off by a mean of 0.31 Å³ (3.6%), which passes the limit of 6% that was set beforehand, as do its trends."], "members": [{"member": "Mo(NH2)", "note": "Mo(NH2) keeps 1 imaginary mode, of up to 197i cm⁻¹, which pushing the atoms that way didn't remove.", "ωB97M-V": 11.2}, {"member": "MoF(NH2)", "ωB97M-V": 8.53}, {"member": "MoF2(NH2)", "ωB97M-V": 7.15}, {"member": "MoF3(NH2)", "ωB97M-V": 7.17}, {"member": "MoF4(NH2)", "ωB97M-V": 7.71}, {"member": "MoF5(NH2)", "ωB97M-V": 8.72}]}]}